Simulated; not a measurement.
{"formula": "CdO", "space_group": "Fm-3m", "property": "self-trapping of a carrier as a small polaron", "of": {"carrier": "electron"}, "method": {"name": "r²SCAN supercell at one k-point, searched from several distortions in PBEsol, with the carrier's self-interaction avoided by taking its energy from an orbital of the distorted, neutral cell and its forces from a run with a twentieth of it", "program": "VASP 6.6.1, with our DFT code for the permittivities", "known_error": "In 34 cases in oxides and halides, of which only three were free holes, it agreed with measurement on whether a carrier traps itself."}, "notes": ["A starting distortion around a single atom was calculated for Cd, and for no other element.", "The remaining notes are on the crystal's structure and ground state.", "The gap of an oxide of Zn, Cd, In or tetravalent Sn in r²SCAN is often half the real one."], "caution": "The crystal's structure or ground state is in some doubt; see the notes after the results.", "structure": {"cell": {"a": 4.706}, "sites": [["Cd", "4a", 0, 0, 0], ["O", "4b", 0.5, 0.5, 0.5]], "relaxed_in": "r²SCAN", "starting_structure": "a measured one from the Crystallography Open Database"}, "values": {"trapping_energy_eV": 0.0}, "ground_state": {"method": "r²SCAN", "program": "our DFT code", "energy_above_hull_meV_per_atom": 0, "magnetic_order": "none"}, "notes_on_the_results": {"notes": ["The supercell has 54 atoms, and its images lie 10.0 Å apart. In that cell, at one mean-value k-point, away from Γ, VASP relaxed two starting distortions with PBEsol, in which none bound the electron, and then the likeliest of them with r²SCAN. In r²SCAN, at that k-point, the undistorted cell's lowest empty orbital is 59% on O and 41% on Cd, counting only what lies within spheres about the atoms, which would miss much of it if it is s-like.", "No self-trapped electron was found. From the likeliest starting structure it spread too far to count as localised in both functionals, even when the forces that it exerts on the atoms were artificially increased. So the trapping energy is given as 0. A large polaron, wider than the cell, isn't ruled out.", "The remaining notes are on the crystal's structure and ground state.", "Learned potentials relaxed some other structures of this formula and put them higher, and DFT didn't calculate them, so one may still be lower."]}, "run_times": {"this_property": ["Our DFT code, r²SCAN single point, 2 runs (2 atoms): 4 s (7×7×7 k-mesh) and 4 s (11×11×11 k-mesh) on 4 vCPUs (AMD EPYC).", "Our DFT code, r²SCAN single point with band energies, 2 runs (2 atoms, 10×10×10 k-mesh): 6 s (bands at 5 k-points) and 7 s (bands at 146 k-points) on 4 vCPUs (Intel Xeon).", "Our DFT code, r²SCAN DFPT Γ-point phonons, permittivity and Born charges with their ground state (2 atoms, 10×10×10 k-mesh, further k-points of its own for the field's response): 27 s on 4 vCPUs (Intel Xeon)."]}}